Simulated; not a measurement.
{"title": "Ligand exchange on a hydrogen-ended face, on Si(100)-(2×1), with one H on each dimer atom: Ge(NMe₂)₄ binds at Si–H and loses NMe₂ as HNMe₂", "sort": "ligand exchange on a hydrogen-ended face", "process": "Steps of this sort occur in a precursor's half-cycle of atomic layer deposition. These molecules and this surface are one of many combinations that were calculated for comparison, and need not be a working process.", "equation": "Si–H* + Ge(NMe₂)₄ → Si–Ge(NMe₂)₃* + HNMe₂", "notation": "A star marks what is bound to the surface. NMe₂ is dimethylamido.", "surface": "Si(100)-(2×1), with one H on each dimer atom", "molecules": ["Ge(NMe₂)₄, tetrakis(dimethylamino)germane", "HNMe₂, dimethylamine"], "series": [{"series": "on several surfaces: Ge(NMe₂)₄ binds at X–H and loses NMe₂ as HNMe₂", "what_changes": "the surface", "here": "Si(100)-(2×1), with one H on each dimer atom"}, {"series": "on Si(100)-(2×1), with one H on each dimer atom: M(NMe₂)₄ binds at Si–H and loses NMe₂ as HNMe₂", "what_changes": "the central atom M", "here": "Ge"}, {"series": "on Si(100)-(2×1), with one H on each dimer atom: GeL₄ binds at Si–H and loses L as HL", "what_changes": "the ligand L", "here": "NMe₂"}], "method": {"slab": "The slab was cut from the bulk crystal, with 7 atomic layers and an H-capped back. The lowest 2 layers and their H are held. The cell has r²SCAN+rVV10's own lattice constants. This is the flat monohydride, whereas a wafer that was last cleaned in HF is rougher and richer in H. For this record DFT relaxed all but the 32 held atoms of the slab's 80 (Si₅₆H₂₄), in a periodic cell of 10.87 by 10.87 Å at 90° (1.18 nm²) that is 30 Å high. Any DFT that went into making the slab beforehand, as for its lattice constants, was done in our DFT code, another plane-wave PAW code.", "dft": "Plane-wave PAW DFT in VASP 6.6.1, with a cutoff of 500 eV, a 2×2 mesh of k-points shifted from Γ by 0.5 and 0.5 of a step, Gaussian smearing of 0.01 eV and a dipole correction. Each gas is one molecule in a box, at the same cutoff. The PAW datasets are VASP's C_GW_new, Ge_d, H_GW, N_GW_new and Si, whose projectors are applied in real space on slabs. Structures were converged on r²SCAN+rVV10's own forces, to 0.03 eV/Å unless a doubt says otherwise, by our optimiser, in which a learned potential only chooses the next point. Each energy is then a single point from a fresh start, with its total moment held at a whole number. Where a closed shell on a slab had orbitals that polarise easily, or a narrow gap, a start with opposed moments was tried too, and a triplet if that won, if the gap was narrow or, in r²SCAN+rVV10, if one atom had filled and empty levels close together. A molecule with a small gap was tried at other total moments. Other methods began from r²SCAN+rVV10's moments, and on a slab kept an open shell's total. The lowest state is given, and that search can miss a lower one. The values in HSE06-D3(BJ), rev-vdW-DF2 and RPBE are such single points on r²SCAN+rVV10's structures, and not those methods' own minima or saddles. RPBE has no dispersion term, so can put a state that dispersion binds, as it does a large adsorbed molecule, far too high. Short launches in RPBE start each run, seed its spins, and print the charges of r²SCAN+rVV10's orbitals, which they then hold still. Their energies and forces, of which VASP can warn, aren't used.", "search": "Paths were searched with the potential PET-MAD (PET-MAD-S 1.6, learned from r²SCAN without spin), with D3(BJ) added. From 2 choices of reacting atoms it relaxed 224 poses with the bonds half made, tried to climb from 32 of them to saddles, and drove the bonds from 20 other starts, and found 19 paths, repeats included. A second learned potential made 155 further searches for saddles and relaxed 200 poses of the adsorbed gas. The path that is given began as the second potential's proposal. 4 of the lowest paths were then tried in DFT. The record gives one that runs downhill from the gas if there is one, and otherwise the lowest, preferring those without side reactions. Each saddle has a negative curvature in DFT, and was followed down on both sides. A lower path, or another reaction altogether, may exist. Any barrier between the gas and the path's start wasn't searched for in DFT.", "clusters": "A value “on a cluster” is the slab's in HSE06-D3(BJ), plus the named method's less HSE06-D3(BJ)'s on C8H34GeN4Si4, which is cut from each structure around the reacting atoms, with H on its 8 cut bonds. A gas is its own cluster. Those runs are PySCF's, all-electron and scalar-relativistic (X2C), with density fitting and no counterpoise correction. The functionals are in x2c-TZVPPall with added diffuse functions, and the VV10 and rVV10 terms are evaluated on densities that were converged without them. Whatever the cluster leaves out, such as most of a molecule's binding by dispersion, stays the hybrid's. As a test of the cut, the change from r²SCAN+rVV10 to HSE06-D3(BJ) in the barrier differs by 0.03 eV between cluster and slab, or 4% of that value. In six other cases, ωB97M-V's values on a cluster lay a mean 0.07 eV (6%) from its values on the whole slab in our DFT code, mostly binding more, and 0.19 eV (25%) for one adsorption.", "zero_point_terms": "They are harmonic, from the vibrations of 19 atoms at and around the reacting bonds, with all the others held. Each is for r²SCAN+rVV10's own states, and needn't suit a method whose value is between others. None is given for a value whose free molecule isn't wholly among those atoms. DFT's are from central differences of 0.03 Å, which soften the turning of an X–H, so that a free H₂'s or HF's reads up to about 200i cm⁻¹. "}, "known_errors": ["This sort of step hasn't been checked against measurements. Where 17 of our saddles' energies from the gas were set against experiments, mostly for small molecules on silicon and metals, r²SCAN+rVV10 was off by 0.38 eV on average (70% of their mean size), and too low in 16. On the same structures the error was 0.30 eV (55%) in rev-vdW-DF2, 0.28 eV (51%) in RPBE. These checks, and any counts of repeated searches, are from calculations in our DFT code, another code. On our DFT code's structures for 81 cases, VASP's barriers and energies differed from that code's by a mean 0.016 eV in r²SCAN+rVV10 (1.4% of their mean size), by 0.009 eV or less in HSE06-D3(BJ) and RPBE (under 1%), and by 0.031 eV in rev-vdW-DF2 (3%). In the 38 quickest of 64 cases that were repeated whole, r²SCAN+rVV10's values differed by a median 0.013 eV (1%). But three of those searches ended with another path or site, and had values up to fourfold, or 1.5 eV, apart.", "In 97 random steps of this kind, searched with one potential, a second search with twice the tries found a path more than 0.1 eV lower, or one with no barrier, in 16, where barriers averaged 0.9 eV. Three slower ones hadn't ended, and neither search can find a mechanism that wasn't among its routes.", "In our DFT code, a finer k-mesh moved barriers and reaction energies by under 0.01 eV on average (under 1%), and by 0.17 eV at most.", "Energies are electronic ones, extrapolated to no smearing, with no zero-point, thermal or entropy terms and no spin–orbit coupling. They hold for this slab and coverage, and the slab's size wasn't varied for this case."], "reacting_bonds": {"site_and_mechanism": "at a SiH bonded to three Si, with that group's own hydrogen", "bonds_to_form": ["H79–N83", "Ge81–Si55"], "bonds_to_break": ["Si55–H79"], "bonds_free_to_break_or_stay": ["Ge81–N83"]}, "outcome": "Two saddles were found on the path.", "values": [{"quantity": "barrier", "definition": "The energy of saddle 2 less that of the adsorbed complex. It's the path's largest rise from a minimum to a later saddle. The path itself starts 0.09 eV above the latter, and no barrier between those two was calculated.", "eV": {"r²SCAN+rVV10": 0.92, "HSE06-D3(BJ)": 0.86, "rev-vdW-DF2": 0.81, "RPBE": 1.41, "ωB97M-V on a cluster": 1.05}, "agreement": "The slab's 3 methods with dispersion span 0.11 eV, or 12% of r²SCAN+rVV10's value.", "zero_point_term_to_add_eV": {"r²SCAN+rVV10": 0.13}}, {"quantity": "saddle's energy from the gas", "definition": "The energy of saddle 2 less that of the reactants apart. It's negative where the saddle lies below the gas's level.", "eV": {"r²SCAN+rVV10": 0.25, "HSE06-D3(BJ)": 0.1, "rev-vdW-DF2": 0.15, "RPBE": 1.96, "ωB97M-V on a cluster": 0.32}, "agreement": "The slab's 3 methods with dispersion agree on the sign, and span 0.15 eV, or 60% of r²SCAN+rVV10's value. RPBE, without dispersion, has the same sign as r²SCAN+rVV10."}, {"quantity": "reverse barrier", "definition": "The energy of saddle 2 less that of the path's end. It's the largest such rise on the way back from the path's end.", "eV": {"r²SCAN+rVV10": 1.33, "HSE06-D3(BJ)": 1.41, "rev-vdW-DF2": 1.32, "RPBE": 1.66, "ωB97M-V on a cluster": 1.42}, "agreement": "The slab's 3 methods with dispersion span 0.09 eV, or 7% of r²SCAN+rVV10's value.", "zero_point_term_to_add_eV": {"r²SCAN+rVV10": 0.05}}, {"quantity": "largest rise", "definition": "Each method's own largest rise from one state to a later one, between the reactants and the products, among the states that it calculated. In r²SCAN+rVV10 it's from the adsorbed complex to saddle 2.", "eV": {"r²SCAN+rVV10": 0.92, "HSE06-D3(BJ)": 0.86, "rev-vdW-DF2": 0.81, "RPBE": 1.96, "ωB97M-V on a cluster": 1.05}, "agreement": "The slab's 3 methods with dispersion span 0.11 eV, or 12% of r²SCAN+rVV10's value.", "zero_point_term_to_add_eV": {"r²SCAN+rVV10": 0.13}}, {"quantity": "adsorption energy", "definition": "The energy of the adsorbed complex less that of the reactants apart. It's negative where the gas binds, before it reacts. Only places near the reacting sites were searched.", "eV": {"r²SCAN+rVV10": -0.67, "HSE06-D3(BJ)": -0.76, "rev-vdW-DF2": -0.66, "RPBE": 0.56, "ωB97M-V on a cluster": -0.73}, "agreement": "The slab's 3 methods with dispersion agree on the sign, and span 0.10 eV, or 15% of r²SCAN+rVV10's value. RPBE, without dispersion, has the opposite sign to r²SCAN+rVV10."}, {"quantity": "reaction energy", "definition": "The energy of the products apart less that of the reactants apart. It's negative where the step releases energy. The surface after was relaxed from this path's end, and may not be in its lowest form.", "eV": {"r²SCAN+rVV10": -0.74, "HSE06-D3(BJ)": -0.95, "rev-vdW-DF2": -0.81, "RPBE": 0.11, "ωB97M-V on a cluster": -0.75}, "agreement": "The slab's 3 methods with dispersion agree on the sign, and span 0.21 eV, or 28% of r²SCAN+rVV10's value. RPBE, without dispersion, has the opposite sign to r²SCAN+rVV10."}, {"quantity": "reaction energy before anything leaves", "definition": "The energy of the path's end less that of the reactants apart.", "eV": {"r²SCAN+rVV10": -1.08, "HSE06-D3(BJ)": -1.31, "rev-vdW-DF2": -1.16, "RPBE": 0.31, "ωB97M-V on a cluster": -1.1}, "agreement": "The slab's 3 methods with dispersion agree on the sign, and span 0.23 eV, or 21% of r²SCAN+rVV10's value. RPBE, without dispersion, has the opposite sign to r²SCAN+rVV10."}, {"quantity": "desorption energy of what leaves", "definition": "The energy of the products apart less that of the path's end. It includes the surface's relaxation afterwards, and no barrier to it was searched for.", "eV": {"r²SCAN+rVV10": 0.35, "HSE06-D3(BJ)": 0.36, "rev-vdW-DF2": 0.35, "RPBE": -0.19, "ωB97M-V on a cluster": 0.35}, "agreement": "The slab's 3 methods with dispersion agree on the sign, and span 0.01 eV, or 3% of r²SCAN+rVV10's value. RPBE, without dispersion, has the opposite sign to r²SCAN+rVV10.", "zero_point_term_to_add_eV": {"r²SCAN+rVV10": -0.01}}], "notes": ["Where two minima follow each other on the path, the saddle between them wasn't located. They can differ in conformation or in bonding.", "A separate search over sites and conformers found no product of this equation alone that lies more than 0.05 eV below this path's.", "No rate is given, since the barrier or the vibrations that were calculated don't support one.", "HSE06-D3(BJ)'s exact exchange is on VASP's coarser grid (PRECFOCK = Fast). "], "states": {"about": "All of these are r²SCAN+rVV10's, unless a key names another method. An atom's number is its place in the cell, and a bonded neighbour is any atom within about 1.3 times the sum of the covalent radii, which at a saddle can be a mere contact. Energies count from the surface before the step, with any arriving gas far away. An imaginary wavenumber is from DFT's curvature along a direction that the optimiser's model gave, so its size is roughly a lower limit. Stiff vibrations are the harmonic ones above 1300 cm⁻¹, of the atoms around the reacting bonds alone. A slab's gap and edges are those of the whole thin slab at its k-points, surface states and underside included, so they aren't the material's own. Those points omit Γ, so they can overstate even the slab's gap, and serve only to compare states. Where a molecule has no bound empty level, its LUMO is a state of its box. The dipole is the whole cell's, and is positive where its positive end is on top. Bader's charges are left out where their basins were doubtful, and on a slab with covalent bonds between like atoms, where their signs can mislead. Hirshfeld's are on another scale, and are usually several times smaller. ", "in_order": [{"state": "the surface before the step", "is": "a minimum", "lengths_Å": {"Si55–H79": 1.49}, "stiff_vibrations_per_cm": [2153, 2159], "bonded_neighbours_Å": {"Si55": "H79 1.49, Si47 2.35, Si42 2.35, Si54 2.41", "H79": "Si55 1.49"}, "hirshfeld_charges_e": {"Si55": 0.07, "H79": -0.07}, "gap_eV": {"r²SCAN+rVV10": 1.69, "HSE06-D3(BJ)": 2.12}, "band_edges_from_the_vacuum_eV": {"r²SCAN+rVV10": {"highest_filled": -5.26, "lowest_empty": -3.56}, "HSE06-D3(BJ)": {"highest_filled": -5.5, "lowest_empty": -3.38}}, "dipole_e_Å": 0.04}, {"state": "the arriving gas", "is": "a molecule of GeC₈H₂₄N₄", "lengths_Å": {"Ge81–N83": 1.83}, "bonded_neighbours_Å": {"Ge81": "N92 1.83, N83 1.83, N110 1.83, N101 1.83", "N83": "C82 1.45, C84 1.45, Ge81 1.83"}, "hirshfeld_charges_e": {"Ge81": 0.52, "N83": -0.18}, "homo_lumo_gap_eV": {"r²SCAN+rVV10": 4.58, "HSE06-D3(BJ)": 4.98}}, {"state": "the adsorbed complex", "is": "a minimum off the path, the lowest that was found with the gas whole, which may lie at another site", "energy_eV": -0.67, "lengths_Å": {"Ge81–N83": 1.83, "N92–H79": 2.58, "H85–H79": 2.24}, "bonded_neighbours_Å": {"H79": "Si55 1.49", "Ge81": "N92 1.83, N101 1.83, N83 1.83, N110 1.84", "N83": "C82 1.45, C84 1.45, Ge81 1.83", "H85": "C82 1.09", "N92": "C91 1.45, C93 1.45, Ge81 1.83"}, "hirshfeld_charges_e": {"H79": -0.06, "Ge81": 0.52, "N83": -0.18, "H85": 0.02, "N92": -0.17}, "gap_eV": {"r²SCAN+rVV10": 1.37, "HSE06-D3(BJ)": 2.12}, "dipole_e_Å": 0.15}, {"state": "the path's start", "is": "a minimum", "energy_eV": -0.58, "lengths_Å": {"H79–N83": 2.47, "Ge81–Si55": 4.8, "Si55–H79": 1.49, "Ge81–N83": 1.83}}, {"state": "saddle 1", "is": "a saddle", "energy_eV": 0.0, "lengths_Å": {"H79–N83": 1.22, "Ge81–Si55": 4.45, "Si55–H79": 1.94, "Ge81–N83": 1.94}, "angles_deg": {"Si55–H79–N83": 163, "Ge81–N83–H79": 111, "H79–Si55–Ge81": 16, "N83–Ge81–Si55": 37}, "imaginary_wavenumber_per_cm": 259, "bonded_neighbours_Å": {"Si55": "Si47 2.37, Si42 2.38, Si54 2.42", "H79": "N83 1.22", "Ge81": "N92 1.80, N101 1.81, N110 1.82, N83 1.94", "N83": "H79 1.22, C84 1.48, C82 1.48, Ge81 1.94"}, "hirshfeld_charges_e": {"Si55": -0.06, "H79": 0.02, "Ge81": 0.54, "N83": -0.08}, "gap_eV": {"r²SCAN+rVV10": 1.63, "HSE06-D3(BJ)": 2.06}, "dipole_e_Å": 1.16}, {"state": "intermediate 1", "is": "a minimum", "energy_eV": 0.0, "lengths_Å": {"H79–N83": 1.15, "Ge81–Si55": 4.48, "Si55–H79": 2.06, "Ge81–N83": 1.95}}, {"state": "intermediate 2", "is": "a minimum", "energy_eV": -0.05, "lengths_Å": {"H79–N83": 1.12, "Ge81–Si55": 4.44, "Si55–H79": 2.13, "Ge81–N83": 1.98}}, {"state": "saddle 2", "is": "a saddle", "energy_eV": 0.25, "lengths_Å": {"H79–N83": 1.03, "Ge81–Si55": 3.31, "Si55–H79": 2.69, "Ge81–N83": 2.11}, "angles_deg": {"Si55–H79–N83": 121, "Ge81–N83–H79": 102, "H79–Si55–Ge81": 49, "N83–Ge81–Si55": 72}, "bonded_neighbours_Å": {"Si55": "Si47 2.39, Si42 2.40, Si54 2.43", "H79": "N83 1.03", "Ge81": "N101 1.83, N92 1.84, N110 1.85, N83 2.11", "N83": "H79 1.03, C84 1.48, C82 1.48, Ge81 2.11"}, "hirshfeld_charges_e": {"Si55": -0.07, "H79": 0.09, "Ge81": 0.49, "N83": -0.05}, "gap_eV": {"r²SCAN+rVV10": 1.61, "HSE06-D3(BJ)": 2.02}, "dipole_e_Å": 0.86}, {"state": "intermediate 3", "is": "a minimum", "energy_eV": 0.21, "lengths_Å": {"H79–N83": 1.02, "Ge81–Si55": 2.85, "Si55–H79": 2.84, "Ge81–N83": 2.29}}, {"state": "the path's end", "is": "a minimum", "energy_eV": -1.08, "lengths_Å": {"H79–N83": 1.01, "Ge81–Si55": 2.42, "Si55–H79": 6.38, "Ge81–N83": 5.65}, "bonded_neighbours_Å": {"Si55": "Si42 2.37, Si47 2.37, Si54 2.42, Ge81 2.42", "H79": "N83 1.01", "Ge81": "N92 1.83, N110 1.84, N101 1.86, Si55 2.42", "N83": "H79 1.01, C82 1.45, C84 1.45"}, "hirshfeld_charges_e": {"Si55": 0.02, "H79": 0.09, "Ge81": 0.39, "N83": -0.15}, "gap_eV": {"r²SCAN+rVV10": 1.39, "HSE06-D3(BJ)": 2.12}, "dipole_e_Å": 0.23}, {"state": "the surface after the step", "is": "a minimum", "lengths_Å": {"Ge81–Si55": 2.42}, "stiff_vibrations_per_cm": [2185], "bonded_neighbours_Å": {"Si55": "Si42 2.37, Si47 2.37, Si54 2.42, Ge81 2.42", "Ge81": "N92 1.83, N110 1.85, N101 1.85, Si55 2.42"}, "hirshfeld_charges_e": {"Si55": 0.02, "Ge81": 0.39}, "gap_eV": {"r²SCAN+rVV10": 1.48, "HSE06-D3(BJ)": 2.13}, "band_edges_from_the_vacuum_eV": {"r²SCAN+rVV10": {"highest_filled": -4.75, "lowest_empty": -3.27}, "HSE06-D3(BJ)": {"highest_filled": -5.27, "lowest_empty": -3.15}}, "dipole_e_Å": 0.23}, {"state": "the leaving gas", "is": "a molecule of C₂H₇N", "lengths_Å": {"H79–N83": 1.01}, "bonded_neighbours_Å": {"H79": "N83 1.01", "N83": "H79 1.01, C82 1.45, C84 1.45"}, "hirshfeld_charges_e": {"H79": 0.1, "N83": -0.17}, "homo_lumo_gap_eV": {"r²SCAN+rVV10": 5.13, "HSE06-D3(BJ)": 5.61}}]}, "structures": {"about": "Positions in Å of the reacting groups and the atoms that hold them, with the vacuum along +z. The slab is periodic in its plane, so two bonded atoms may be printed a cell apart. The minima and saddles are r²SCAN+rVV10's.", "the path's start": "Si42 6.87 9.44 13.74; Si47 9.59 12.15 13.71; Si54 10.37 8.66 14.93; Si55 8.67 10.37 14.95; H79 8.34 10.78 16.35; Ge81 8.23 11.72 19.54; C82 6.05 11.01 17.82; N83 7.22 10.57 18.54; C84 7.38 9.14 18.60; H85 5.98 12.10 17.84; H86 6.08 10.70 16.76; H87 5.13 10.59 18.25; H88 7.65 8.71 17.62; H89 8.16 8.87 19.32; H90 6.45 8.64 18.92; C91 10.85 12.84 19.38; N92 9.94 11.84 18.87; C93 10.60 10.64 18.41; H94 11.51 13.19 18.57; H95 10.31 13.69 19.77; H96 11.51 12.45 20.18; H97 11.19 10.14 19.21; H98 9.88 9.93 18.01; H99 11.31 10.89 17.60; C100 7.86 14.28 18.32; N101 7.63 13.43 19.47; C102 6.49 13.83 20.27; H103 8.69 13.88 17.72; H104 8.13 15.30 18.63; H105 6.98 14.36 17.67; H106 6.63 14.86 20.65; H107 5.55 13.82 19.70; H108 6.38 13.17 21.13; C109 6.98 10.46 21.77; N110 8.19 11.02 21.23; C111 9.07 11.56 22.25; H112 6.42 11.17 22.41; H113 6.31 10.14 20.97; H114 7.20 9.58 22.39; H115 9.99 11.94 21.79; H116 8.61 12.38 22.83; H117 9.35 10.77 22.96", "saddle 1": "Si42 6.93 9.48 13.74; Si47 9.56 12.10 13.76; Si54 10.32 8.70 14.93; Si55 8.62 10.41 15.13; H79 8.15 10.67 16.99; Ge81 8.46 11.77 19.36; C82 6.23 11.06 17.69; N83 7.59 10.61 18.07; C84 7.61 9.18 18.41; H85 6.25 12.11 17.42; H86 5.90 10.48 16.82; H87 5.52 10.90 18.51; H88 7.48 8.60 17.48; H89 8.56 8.91 18.87; H90 6.79 8.93 19.09; C91 11.04 12.90 19.39; N92 10.19 11.86 18.85; C93 10.91 10.68 18.41; H94 11.73 13.25 18.61; H95 10.44 13.75 19.72; H96 11.64 12.56 20.25; H97 11.38 10.13 19.25; H98 10.26 10.00 17.86; H99 11.71 10.98 17.73; C100 8.04 14.25 18.08; N101 7.80 13.44 19.27; C102 6.63 13.84 20.02; H103 8.89 13.86 17.52; H104 8.27 15.29 18.37; H105 7.16 14.29 17.41; H106 6.72 14.89 20.32; H107 5.69 13.74 19.44; H108 6.54 13.24 20.93; C109 6.91 10.55 21.46; N110 8.19 10.97 20.97; C111 9.28 10.79 21.90; H112 6.62 11.09 22.38; H113 6.12 10.72 20.72; H114 6.90 9.47 21.70; H115 10.23 11.08 21.44; H116 9.15 11.39 22.82; H117 9.37 9.74 22.21", "saddle 2": "Si42 6.96 9.49 13.77; Si47 9.56 12.08 13.79; Si54 10.35 8.66 14.90; Si55 8.66 10.38 15.22; H79 6.93 9.48 17.06; Ge81 8.27 11.15 18.41; C82 5.58 10.99 17.11; N83 6.55 10.10 17.78; C84 5.90 9.32 18.85; H85 6.07 11.48 16.27; H86 4.74 10.39 16.74; H87 5.21 11.73 17.82; H88 5.08 8.74 18.43; H89 6.62 8.65 19.31; H90 5.53 10.01 19.61; C91 10.93 10.44 18.10; N92 9.68 10.01 18.72; C93 9.41 8.59 18.60; H94 10.91 10.46 17.00; H95 11.19 11.45 18.44; H96 11.73 9.76 18.41; H97 8.70 8.27 19.38; H98 9.00 8.28 17.62; H99 10.33 8.02 18.75; C100 8.12 13.57 16.78; N101 8.71 12.85 17.88; C102 9.24 13.74 18.90; H103 7.74 12.88 16.03; H104 8.88 14.20 16.30; H105 7.30 14.23 17.11; H106 10.04 14.35 18.45; H107 8.48 14.43 19.29; H108 9.66 13.18 19.74; C109 6.63 12.44 20.36; N110 7.65 11.46 20.12; C111 7.92 10.61 21.26; H112 6.90 13.09 21.21; H113 6.50 13.09 19.48; H114 5.64 12.00 20.60; H115 8.76 9.95 21.04; H116 8.19 11.21 22.14; H117 7.05 9.99 21.55", "the path's end": "Si42 6.88 9.44 13.73; Si47 9.59 12.14 13.74; Si54 10.37 8.66 14.91; Si55 8.65 10.37 15.00; H79 4.35 6.39 17.53; Ge81 8.27 10.71 17.36; C82 2.92 7.72 18.05; N83 4.13 6.98 18.33; C84 4.01 6.15 19.51; H85 3.00 8.23 17.08; H86 2.00 7.10 18.03; H87 2.77 8.49 18.82; H88 3.13 5.48 19.50; H89 4.91 5.54 19.62; H90 3.93 6.79 20.40; C91 10.70 9.99 18.66; N92 9.31 9.66 18.44; C93 9.01 8.26 18.63; H94 11.38 9.37 18.06; H95 10.89 11.04 18.42; H96 10.97 9.83 19.72; H97 7.97 8.04 18.35; H98 9.67 7.60 18.03; H99 9.14 7.97 19.68; C100 8.30 13.55 17.09; N101 8.79 12.42 17.86; C102 8.79 12.72 19.28; H103 8.23 13.29 16.03; H104 8.98 14.40 17.19; H105 7.30 13.89 17.42; H106 9.51 13.52 19.50; H107 7.80 13.06 19.64; H108 9.08 11.84 19.86; C109 5.44 10.71 17.06; N110 6.56 10.20 17.82; C111 6.21 9.98 19.21; H112 5.04 11.66 17.47; H113 5.72 10.90 16.02; H114 4.61 9.99 17.06; H115 7.09 9.70 19.79; H116 5.78 10.89 19.67; H117 5.47 9.17 19.29"}, "run_times": ["search for the step's paths with the learned potential PET-MAD and D3(BJ) (117 atoms): 4,954 s on 16 vCPUs (AMD EPYC).", "first guesses at the step's saddles with the learned potential PET-MAD and D3(BJ) (117 atoms): 690 s on 16 vCPUs (AMD EPYC).", "searches for saddles and their ends with a learned potential, and not DFT, 3 runs (117 atoms): 15 to 337 s each on one shared H100.", "relaxations with a learned potential, and not DFT, 2 runs (107 to 117 atoms): 25 to 41 s each on one shared H100.", "checks of the proposed structures with the learned potential PET-MAD and D3(BJ), 2 runs (117 atoms): 64 to 178 s each on 8 vCPUs (AMD EPYC, Intel Xeon).", "search for the lowest product with the learned potential PET-MAD and D3(BJ) (117 atoms): 661 s on 16 vCPUs (AMD EPYC).", "single points of a molecule or a capped cluster in HSE06-D3(BJ), ωB97M-V, r²SCAN+rVV10, in a triple-zeta basis, in PySCF, 2 runs (10 to 14 atoms): 28 to 59 s each on 8 vCPUs (AMD EPYC).", "single points of a molecule or a capped cluster in HSE06-D3(BJ), ωB97M-V, r²SCAN+rVV10, in a triple-zeta basis, in PySCF, 6 runs (37 to 51 atoms): 292 to 1,341 s each on 16 vCPUs (AMD EPYC, Intel Xeon)."]}